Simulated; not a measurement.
{"formula": "Ba2IrO4", "space_group": "I4_1/acd", "property": "Mössbauer parameters", "of": {"nucleus": "193Ir"}, "method": {"name": "r²SCAN", "program": "dft", "known_error": "These runs use the DFT code's usual PAW data, as the ground state did."}, "notes": ["The hyperfine field rests on the calculated magnetic order, leaves out its orbital and dipolar parts, which can be as large, and isn't given as a value. It has hardly been tested at this nucleus, and may be several times off.", "Spin–orbit coupling is left out, which can move the gradients at and beside Ir. In our tests it moved some heavy elements' by next to nothing, and Bi's in Bi₂Se₃ by over half.", "The gradients are those of the magnetic state, whose order, uneven filling of the orbitals or slight distortion can give a site a gradient or an asymmetry that the structure's symmetry forbids.", "The gradient at Ir depends on how its open d shell is filled, which spin–orbit coupling, left out here, can change. In our tests on four salts of Fe with nearly degenerate d orbitals, the splittings were mostly 1.6 to 3 times too large.", "The remaining notes are on the crystal's structure and ground state.", "Without a U, r²SCAN can turn an insulating oxide or halide with moments into a metal.", "The magnetic orders were compared without spin–orbit coupling, which is strong on Ir, and can change which is lowest.", "r²SCAN can give a metal moments that are too large, or that the real one lacks, and can choose the wrong order."], "caution": "The crystal's structure or ground state is in some doubt; see the notes after the results.", "values": {"sites": {"Ir": {"isomer_shift_mm_per_s": -1.44, "quadrupole_splitting_mm_per_s": -1.91, "Vzz_1e21_V_per_m2": -12.4, "asymmetry": 0, "Vzz_axis": "along c (towards a neighbouring O)", "contact_hyperfine_field_T": null}}}, "structure": {"origin_choice": 2, "cell": {"a": 5.668, "c": 26.893}, "sites": [["Ba", "16d", 0, 0.25, 0.052], ["Ir", "8a", 0, 0.25, 0.375], ["O", "16d", 0, 0.25, 0.2983], ["O", "16f", 0.226, 0.476, 0.125]], "relaxed_in": "r²SCAN", "starting_structure": "a guess, made by putting other elements into another crystal's structure, and relaxing or resizing it with learned potentials"}, "ground_state": {"method": "r²SCAN", "program": "dft", "energy_above_hull_meV_per_atom": 12, "magnetic_order": "ferromagnetic", "kind_of_order_is_decided_in_this_method": false}, "notes_on_the_results": {"notes": ["The parameters are for atoms at rest. Velocities are for the γ ray of 73 keV. The splitting has the sign of eQVzz, for the ground level's tabulated quadrupole moment Q of +751 mb (Stone, IAEA, INDC(NDS)-0833, 2021).", "At Ir, a coarser mesh of k-points changes the quadrupole splitting by 0.33 mm/s.", "At Ir the calculation gives a contact hyperfine field of −28.3 T, counted as positive along the crystal's net spin moment.", "By Löwdin's projections in the DFT code, Ir's d orbitals hold 7.05 electrons, and dxy + dx²−y² − (dxz + dyz)/2 − dz² is −0.04, with z along the axis of Vzz. These counts move charge from anions to cations, so they compare only between sites with like neighbours, and to about 0.03 electron. A positive imbalance makes Vzz more positive, but uneven p orbitals, which aren't counted, often outweigh it.", "The isomer shift is against Ir metal, from the density at the nucleus by a straight line that is fitted to the measured shifts of 7 sites. So few sites make the known error itself unsure, and five of them are complex ions, which we calculated in salts of our own choice.", "The remaining notes are on the crystal's structure and ground state.", "The magnetic order is undecided, since the lowest states are too close to rank with confidence."]}, "run_times": {"this_property": ["r²SCAN single point with electric field gradients (28 atoms, 243 k-points, spin-polarised): 4.0 min on 4 vCPUs (Intel Xeon).", "r²SCAN single point with electric field gradients on a coarser k-mesh as a check (28 atoms, 128 k-points, spin-polarised): 2.9 min on 4 vCPUs (Intel Xeon).", "r²SCAN single point (28 atoms, 200 k-points, spin-polarised): 72 s on 16 vCPUs (AMD EPYC).", "Together these used 47 vCPU-minutes."]}}